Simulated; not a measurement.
{"formula": "Cs3La2CeSe6", "space_group": "C2/m", "property": "band gap", "method": {"name": "HSE06, without phonons or spin–orbit coupling", "program": "dft", "known_error": "We have no test on such magnets, and in our tests on 44 magnetic insulators of 3d metals HSE06 missed the measured gap by 0.7 eV on average."}, "notes": ["The least direct gap is taken within one spin.", "Coordinates of k are in the reciprocal axes of the conventional cell.", "The remaining notes are on the crystal's structure and ground state.", "r²SCAN leaves the 4f electron of trivalent Ce at the Fermi level, which can make an insulator a metal. A partly filled 4f shell has several states in r²SCAN, and a calculation can end in one that is up to 0.1 eV per atom above the lowest.", "r²SCAN+rVV10 can choose the wrong magnetic order, or give one to a crystal that really has none."], "caution": "The crystal's structure or ground state is in some doubt; see the notes after the results.", "structure": {"cell": {"a": 7.688, "b": 13.317, "c": 8.702, "beta": 107.13}, "sites": [["Cs", "2a", 0, 0, 0], ["Cs", "4g", 0, 0.3328, 0], ["La", "4h", 0, 0.1666, 0.5], ["Ce", "2d", 0, 0.5, 0.5], ["Se", "4i", 0.2336, 0, 0.6928], ["Se", "8j", 0.2295, 0.3346, 0.6926]], "relaxed_in": "r²SCAN+rVV10", "starting_structure": "a calculated one from the Alexandria database"}, "values": {"band_gap_eV": 2.89, "gap_type": "between opposite spins", "valence_top_at": "Γ", "conduction_bottom_at": "zone-boundary point k = (0, 1, 0)", "least_direct_gap_eV": 3.1, "least_direct_gap_at": "zone-boundary point k = (0.5, 0.5, −0.5)"}, "ground_state": {"method": "r²SCAN+rVV10", "program": "dft", "energy_above_hull_meV_per_atom": 0, "band_gap_eV": 0.93, "magnetic_order": "ferromagnetic", "kind_of_order_is_decided_in_this_method": false}, "notes_on_the_results": {"notes": ["The valence top is in the minority spin, and the conduction bottom in the other.", "The remaining notes are on the crystal's structure and ground state.", "The magnetic order is undecided, since the lowest states are too close to rank with confidence. The spins lie 7.7 Å or more apart and hardly couple, so they would be paramagnetic at all but the lowest temperatures."]}, "run_times": {"this_property": ["HSE06 single point with band energies (12 atoms, 3×3×3 k-mesh, bands at 7 k-points, spin-polarised): 9.6 min on 16 vCPUs (Intel Xeon)."]}}